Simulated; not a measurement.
{"formula": "Na2CO3", "space_group": "C2/m", "property": "electric field gradients and quadrupole couplings", "method": {"name": "r²SCAN", "program": "dft", "known_error": "In our tests on 74 crystals, 83 quadrupole couplings of various elements lay typically 10% from the measured ones, and within 25% four times in five, though small ones can be far off."}, "notes": ["The gradients are for atoms at rest. Vzz is the tensor's principal value of largest size. A coupling is the size of eQVzz/h, for the isotope's tabulated quadrupole moment Q (Stone, IAEA, INDC(NDS)-0833, 2021). A site's number counts its element's sites in the structure's order.", "The remaining notes are on the crystal's structure and ground state.", "The gap in r²SCAN is typically 20 to 30% too narrow, by our tests."], "caution": "Some of these results are doubtful; see the notes after them.", "values": {"sites": {"Na1": {"Vzz_1e21_V_per_m2": 0.41, "asymmetry": 0.93, "Vzz_axis": "at 20° to its shortest bond (to O)", "isotope": "23Na", "quadrupole_coupling_size_MHz": 1.03, "highest_NQR_line_MHz": 0.584}, "Na2": {"Vzz_1e21_V_per_m2": 0.64, "asymmetry": 0.19, "Vzz_axis": "at 80° to its shortest bond (to O)", "isotope": "23Na", "quadrupole_coupling_size_MHz": 1.61, "highest_NQR_line_MHz": 0.811}, "Na3": {"Vzz_1e21_V_per_m2": 0.71, "asymmetry": 0.33, "Vzz_axis": "along c", "isotope": "23Na", "quadrupole_coupling_size_MHz": 1.78, "highest_NQR_line_MHz": 0.906}, "C": {"Vzz_1e21_V_per_m2": 3.14, "asymmetry": 0.02}, "O1": {"Vzz_1e21_V_per_m2": -12.6, "asymmetry": 0.93, "isotope": "17O", "quadrupole_coupling_size_MHz": 7.77, "highest_NQR_line_MHz": 2.08}, "O2": {"Vzz_1e21_V_per_m2": -12.0, "asymmetry": 1.0, "isotope": "17O", "quadrupole_coupling_size_MHz": 7.41, "highest_NQR_line_MHz": 1.96}}}, "structure": {"cell": {"a": 8.813, "b": 5.276, "c": 5.949, "beta": 103.11}, "sites": [["Na", "2a", 0, 0, 0], ["Na", "2c", 0, 0, 0.5], ["Na", "4i", 0.3312, 0, 0.2603], ["C", "4i", 0.3361, 0, 0.7504], ["O", "4i", 0.2125, 0, 0.8312], ["O", "8j", 0.1017, 0.2892, 0.2914]], "relaxed_in": "r²SCAN", "starting_structure": "a calculated one from the Materials Project"}, "ground_state": {"method": "r²SCAN", "program": "dft", "energy_above_hull_meV_per_atom": 0, "magnetic_order": "none"}, "notes_on_the_results": {"notes": ["Where the asymmetry is near 1, Vzz's sign and axis say little."]}, "run_times": {"this_property": ["r²SCAN single point with electric field gradients (12 atoms, 320 k-points): 9 s on 4 vCPUs (AMD EPYC)."]}}